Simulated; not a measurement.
{"formula": "LaMgCuP2", "space_group": "P3m1", "property": "dielectric response", "method": {"name": "r²SCAN perturbation theory, at 0 K", "program": "dft"}, "notes": ["In our tests on crystals that have gaps under 1.5 eV and no Pb or Bi, the electronic permittivity was up to 40% off.", "Our six compounds of Cu had electronic permittivities 15 to 38% too high.", "The indices and the reflectance, at normal incidence, hold well below the gap and above the vibrations, and the polarisability is by Clausius and Mossotti's relation. A single permittivity is a mean over directions, and the single index and the reflectance follow from the mean electronic permittivity. The principal indices are listed lowest first, and the birefringence is their spread.", "Tensors have x along a and y in the plane of a and b, and a Born tensor is that of the atom at its site's listed position, with a row for each direction of the field. An element's sites are numbered in the structure's order.", "The listed frequencies are harmonic, at Γ and transverse, with each degenerate set given once. Stability away from Γ wasn't calculated.", "The static permittivity is for a cell that keeps its shape, so it leaves out any part from a piezoelectric strain."], "caution": "Some of these results are doubtful; see the notes after them.", "values": {"static_permittivity": 20.1, "electronic_permittivity": 12.0, "ionic_permittivity": 8.09, "refractive_index": 3.47, "principal_refractive_indices": [3.456, 3.456, 3.493], "birefringence": 0.037, "reflectance_below_the_gap": 0.305, "electronic_polarisability_Å3_per_formula_unit": 19.4, "static_permittivity_tensor": [[19.4, 0, 0], [0, 19.4, 0], [0, 0, 21.6]], "electronic_permittivity_tensor": [[11.9, 0, 0], [0, 11.9, 0], [0, 0, 12.2]], "born_charges_e": [{"site": "La", "mean": 3.91, "tensor": [[4.0, 0, 0], [0, 4.0, 0], [0, 0, 3.73]]}, {"site": "Mg", "mean": 2.02, "tensor": [[1.85, 0, 0], [0, 1.85, 0], [0, 0, 2.37]]}, {"site": "Cu", "mean": 0.39, "tensor": [[0.29, 0, 0], [0, 0.29, 0], [0, 0, 0.58]]}, {"site": "P1", "mean": -2.92, "tensor": [[-2.88, 0, 0], [0, -2.88, 0], [0, 0, -2.99]]}, {"site": "P2", "mean": -3.4, "tensor": [[-3.26, 0, 0], [0, -3.26, 0], [0, 0, -3.68]]}], "infrared_active_frequencies_cm-1": [96, 106, 127, 199, 226, 274, 329, 375], "permittivity_that_each_adds": [0.52, 0.42, 0.74, 1.96, 2.5, 0.26, 1.21, 0.48], "other_optical_frequencies_cm-1": [], "highest_polar_longitudinal_frequency_cm-1": 403}, "structure": {"cell": {"a": 4.147, "c": 6.924}, "sites": [["La", "1a", 0, 0, 0], ["Mg", "1b", "1/3", "2/3", 0.4027], ["Cu", "1c", "2/3", "1/3", 0.6588], ["P", "1b", "1/3", "2/3", 0.7597], ["P", "1c", "2/3", "1/3", 0.2787]], "relaxed_in": "r²SCAN", "starting_structure": "a guess, made by putting other elements into another crystal's structure, and relaxing or resizing it with learned potentials"}, "ground_state": {"method": "r²SCAN", "program": "dft", "energy_above_hull_meV_per_atom": 0, "magnetic_order": "none"}, "notes_on_the_results": {"notes": ["The k-mesh may be coarse for the vibrations. It wasn't refined further, since a small error in their forces would change the static permittivity by under 4%.", "The least direct gap is only 1.43 eV in r²SCAN, whose gaps are usually too narrow, so the electronic permittivity and the figures that grow with it may be too large. In our tests r²SCAN's ε∞ was 7% above measurement in GaAs, but 29% in Cu₂O, whose band edge has d states.", "Of the 8.09 that the ions add to the mean permittivity, 2.50 comes from the vibration at 226 cm⁻¹ (kinetic energy 87% P), 1.96 from that at 199 cm⁻¹ (54% P and 40% La) and 1.21 from that at 329 cm⁻¹ (50% P and 50% Mg). The lowest vibration that adds 0.1 or more is at 96 cm⁻¹ (72% Cu and 26% La), and adds 0.52. The polar vibrations' mean frequency, weighted by what each adds and taken over inverse squares, is 178 cm⁻¹.", "The lowest optical vibration's kinetic energy is 72% Cu and 26% La, and the highest one's 51% P and 49% Mg.", "The remaining notes are on the crystal's structure and ground state.", "At its size, the gap in r²SCAN is typically 20 to 40% too narrow, by our tests, and can be under half the real one."], "on_the_method": {"known_error": "In our tests against measurements, in r²SCAN, electronic permittivities over 5, in transition metals' compounds, were typically 16% too high (12 crystals), and static ones from 20 to 40 were 16% off (20, mostly measured at room temperature)."}}, "run_times": {"this_property": ["r²SCAN DFPT Γ-point phonons, permittivity and Born charges with their ground state (5 atoms, 288 k-points, further k-points of its own for the field's response): 18 s on 16 vCPUs (AMD EPYC)."]}}